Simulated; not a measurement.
{"formula": "Ba2Zn2AsPO", "space_group": "Cm", "property": "phonon spectrum", "method": {"name": "harmonic phonons by finite displacements in r²SCAN", "program": "The DFT code for the forces and phonopy 4.13 for the interpolation, with our own scripts for the force constants and sums", "known_error": "In our tests of r²SCAN on insulators without moments, the highest optical frequency at Γ, without any longitudinal shift, was typically 1.3% from the measured one (91 crystals) and the entropy at 298 K 1.2% (62), with nine in ten within about 6 and 4%, but one soft polar mode was 30% too low."}, "notes": ["The force constants are from frozen waves at 6 distinct wavevectors, on a superlattice that is at least 8 Å across.", "The LO–TO splitting is from Born charges and ε∞ found by perturbation theory with r²SCAN.", "The optical frequencies at Γ are without the shift of the longitudinal modes.", "On a superlattice under 10 Å across the displacements may be off by 5% or more, since it has few of the long waves on which they rest.", "The sums over the modes are given whether or not the crystal survives to each temperature, and leave out anharmonicity and thermal expansion.", "An instability between the calculated wavevectors could be missed, as could a weak one to a uniform strain.", "The Debye temperature is that of a Debye spectrum with the same mean frequency, and can lie far from the usual one, which rests on the sound waves.", "The dispersion's lines are in the reciprocal axes of the conventional cell, and run from Γ up to the wave that doubles the primitive cell. A point with * is interpolated, which is least sure for the lowest branches, and can make a real mode imaginary. At ζ = 0 the longitudinal modes have their shift for that direction. On a superlattice under 10 Å across, a low mode with * can be off by half or more, as one was in our test of HfVGe.", "Wavevectors q are in the reciprocal axes of the conventional cell.", "The remaining notes are on the crystal's structure and ground state.", "The gap of an oxide of Zn, Cd, In or tetravalent Sn in r²SCAN is often half the real one."], "values": {"has_imaginary_modes": false, "highest_frequency_cm-1": 451, "optical_frequencies_at_gamma_cm-1": [59, 80, 90, 96, 101, 108, 120, 125, 139, 160, 197, 207, 208, 217, 256, 259, 274, 387], "highest_longitudinal_frequency_at_gamma_cm-1": 451, "frequencies_at_zone_boundary_cm-1": {"q = (0, 0, 1/2)": [41, 52, 61, 66, 75, 90, 91, 105, 109, 124, 127, 144, 151, 198, 210, 210, 218, 248, 273, 304, 391], "q = (1, 0, 1/2)": [51, 55, 57, 65, 84, 93, 99, 100, 111, 113, 118, 140, 157, 200, 210, 216, 226, 254, 274, 276, 432], "q = (1, 0, 0)": [55, 55, 64, 69, 82, 85, 96, 100, 106, 118, 122, 142, 158, 193, 210, 213, 220, 263, 266, 272, 418], "q = (1/2, 1/2, 0)": [56, 70, 74, 85, 94, 100, 105, 111, 113, 123, 138, 152, 162, 194, 207, 218, 225, 249, 270, 309, 379], "q = (1/2, 1/2, 1/2)": [65, 68, 78, 85, 87, 93, 108, 113, 117, 120, 139, 145, 166, 195, 207, 218, 225, 253, 274, 304, 379]}, "dispersion_cm-1": {"(ζ, 0, 0)": {"ζ = 0": [0, 0, 0, 59, 80, 94, 96, 101, 108, 123, 126, 155, 161, 197, 207, 217, 226, 259, 270, 274, 443], "ζ = 1/4*": [20, 20, 37, 59, 78, 92, 95, 105, 108, 123, 125, 153, 160, 197, 207, 217, 221, 260, 271, 274, 440], "ζ = 1/2*": [37, 38, 58, 70, 73, 88, 93, 106, 109, 118, 123, 150, 157, 196, 208, 216, 218, 261, 271, 273, 430], "ζ = 3/4*": [50, 52, 60, 70, 85, 89, 93, 102, 107, 117, 120, 147, 157, 194, 209, 213, 219, 262, 269, 273, 422], "ζ = 1": [55, 55, 64, 69, 82, 85, 96, 100, 106, 118, 122, 142, 158, 193, 210, 213, 220, 263, 266, 272, 418]}, "(0, ζ, 0)": {"ζ = 0": [0, 0, 0, 60, 80, 90, 101, 106, 113, 120, 125, 139, 160, 197, 208, 215, 251, 256, 259, 316, 387], "ζ = 1/4*": [42, 55, 75, 76, 88, 93, 99, 108, 116, 120, 135, 141, 156, 195, 203, 222, 240, 248, 264, 315, 383], "ζ = 1/2*": [56, 68, 72, 87, 95, 101, 108, 112, 114, 125, 138, 150, 162, 195, 208, 218, 224, 249, 268, 308, 380], "ζ = 3/4*": [53, 69, 73, 75, 85, 88, 105, 112, 119, 127, 134, 138, 155, 188, 203, 217, 235, 248, 266, 290, 395], "ζ = 1": [55, 55, 64, 69, 82, 85, 96, 100, 106, 118, 122, 142, 158, 193, 210, 213, 220, 263, 266, 272, 418]}, "(0, 0, ζ)": {"ζ = 0": [0, 0, 0, 59, 82, 96, 99, 108, 108, 125, 131, 147, 160, 202, 207, 210, 217, 258, 274, 306, 390], "ζ = 1/8*": [15, 17, 25, 60, 80, 95, 98, 109, 110, 125, 131, 146, 159, 202, 208, 210, 217, 257, 274, 306, 390], "ζ = 1/4*": [28, 33, 48, 60, 75, 93, 94, 109, 111, 124, 129, 144, 156, 201, 209, 210, 217, 253, 274, 305, 391], "ζ = 3/8*": [37, 46, 61, 66, 70, 91, 92, 109, 109, 124, 127, 144, 153, 199, 210, 210, 218, 250, 273, 305, 391], "ζ = 1/2": [41, 52, 61, 66, 75, 90, 91, 105, 109, 124, 127, 144, 151, 198, 210, 210, 218, 248, 273, 304, 391]}}, "density_of_states": {"bin_width_cm-1": 25, "percent_of_modes": [0, 2, 13, 14, 19, 8, 5, 5, 11, 5, 8, 3, 2, 0, 0, 3, 1, 0]}, "mean_frequency_cm-1": 161, "mean_frequency_by_element_cm-1": {"Ba": 87, "Zn": 145, "As": 148, "P": 233, "O": 279}, "debye_temperature_of_the_mean_frequency_K": 308, "widest_gap_cm-1": 62, "branch_groups": [{"branches": 13, "range_cm-1": [0, 166], "kinetic_energy_percent": {"Ba": 46, "Zn": 33, "As": 16}}, {"branches": 7, "range_cm-1": [188, 316], "kinetic_energy_percent": {"P": 35, "O": 27, "Zn": 23, "As": 14}}, {"branches": 1, "range_cm-1": [378, 451], "kinetic_energy_percent": {"O": 91}}], "zero_point_energy_meV_per_atom": 29.9, "vibrational_free_energy_meV_per_atom": {"50 K": 29, "100 K": 24, "200 K": 3, "298 K": -29, "600 K": -171, "1000 K": -418}, "vibrational_entropy_J_per_K_mol_atoms": {"50 K": 4.6, "100 K": 13.3, "200 K": 26.8, "298 K": 35.9, "600 K": 52.8, "1000 K": 65.4}, "isochoric_heat_capacity_J_per_K_mol_atoms": {"50 K": 8.7, "100 K": 16.4, "200 K": 21.9, "298 K": 23.4, "600 K": 24.5, "1000 K": 24.8}, "isochoric_specific_heat_at_298_K_J_per_g_K": 0.311, "mean_on_site_force_constant_N_per_m": {"Ba": 70, "Zn": 94, "As": 110, "P": 107, "O": 81}, "rms_displacement_along_one_axis_at_298_K_Å": {"Ba": 0.102, "Zn": 0.099, "As": 0.09, "P": 0.092, "O": 0.106}, "rms_displacement_along_one_axis_at_0_K_Å": {"Ba": 0.04, "Zn": 0.046, "As": 0.042, "P": 0.052, "O": 0.066}, "rms_displacement_by_axis_at_298_K_Å": {"Ba": {"a": 0.096, "b": 0.102, "c": 0.101}, "Zn": {"a": 0.096, "b": 0.093, "c": 0.11}, "As": {"a": 0.092, "b": 0.086, "c": 0.093}, "P": {"a": 0.093, "b": 0.087, "c": 0.096}, "O": {"a": 0.085, "b": 0.113, "c": 0.113}}}, "structure": {"cell": {"a": 12.127, "b": 4.076, "c": 7.43, "beta": 122.44}, "sites": [["Ba", "2a", 0, 0, 0], ["Ba", "2a", 0.0906, 0, 0.5762], ["Zn", "2a", 0.3505, 0, 0.1974], ["Zn", "2a", 0.7364, 0, 0.3608], ["As", "2a", 0.355, 0, 0.5588], ["P", "2a", 0.7386, 0, 0.023], ["O", "2a", 0.5437, 0, 0.2831]], "relaxed_in": "r²SCAN", "starting_structure": "a calculated one from the Open Quantum Materials Database"}, "ground_state": {"method": "r²SCAN", "program": "dft", "energy_above_hull_meV_per_atom": 37, "magnetic_order": "none"}, "notes_on_the_results": {"notes": ["The zone's boundary is listed only where a wave doubles the cell. The softest mode there has 66% of its kinetic energy on Ba and 20% on Zn, and moves the atoms mostly along b. Ba moves furthest."]}, "run_times": {"this_property": ["r²SCAN single point, 29 runs (7 atoms, 192 k-points): 16 to 33 s each on 4 vCPUs (AMD EPYC), summing to 13 min.", "r²SCAN single point, 84 runs (14 atoms, 96 k-points): 7 to 31 s each on 16 vCPUs, summing to 20 min.", "r²SCAN DFPT permittivity and Born charges with their ground state (7 atoms, 144 k-points, 735-point k-mesh for the density and further k-points of its own for the field's response): 88 s on 16 vCPUs (AMD EPYC).", "phonopy, phonon spectrum and thermal properties from given force constants (7 atoms): 3 s on 4 vCPUs (Intel Xeon).", "phonopy, phonon density of states from given force constants (7 atoms): 2 s on 4 vCPUs (Intel Xeon).", "phonopy, phonon dispersion from given force constants (7 atoms): 1 s on 4 vCPUs (Intel Xeon).", "Together these used 6.6 vCPU-hours."]}}